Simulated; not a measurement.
{"property": "core-level binding energies and their shifts (XPS)", "surface": "bare InP(110)", "species": "pyridine (pyridine), adsorbed whole. Its N is bonded to 1 In of the surface.", "structure_from": "r²SCAN+rVV10 in our DFT code relaxed it, after a search with a learned potential. It's the lowest structure found in which the adsorbate stays whole, and its reactions, which may lead lower, weren't searched for. In that functional it lies at -1.30 eV from the clean slab and the free adsorbate.", "series": ["Core levels after adsorption of pyridine on the bare (110) faces of zinc-blende semiconductors, changing the compound"], "slab": "The slab was cut from the bulk crystal, with 5 atomic layers and a bare, relaxed back. The lowest 2 are held. Here its cell has 30 In, 30 P, 5 C, N and 5 H in all, on 1.47 nm², which makes 0.68 of the added species per nm².", "definition": "A binding energy is the energy that takes one electron out of that atom's core shell, with the other electrons relaxed and the nuclei held, as in the main line of an X-ray photoelectron spectrum (XPS). It counts from the clean face's vacuum level, with the substrate's own lines held where they are on the clean face, as spectra are aligned in practice. A measured spectrum counts from the sample's Fermi level, and so lies several eV lower, so it's the distances between the lines here, the substrate's included, that compare with one. A shift is this line less the other, so that a positive one is a higher binding energy. Its initial-state part is the change in the depth of the shell's Kohn–Sham level without a hole, and its final-state part is the rest, which is negative where the hole is better screened. Satellites, multiplets and vibrations are left out.", "method": "Plane-wave PAW DFT in VASP 6.6.1, in r²SCAN, HSE06 and PBEsol, all on that one structure, with a cutoff of 450 eV, real-space projectors, Gaussian smearing of 0.05 eV, a shifted 2×2 mesh, and the Coulomb kernel cut off across the vacuum. The PAW files are In_d, P_GW, C, N_GW and H. Each energy is the difference of two self-consistent total energies, with and without the hole (ΔSCF). The hole is spherical and has no spin, and the rest of the core is frozen. The runs have no spin. The electron leaves the slab. Our own classical correction turns the thin slab, with a hole in every cell, into a thick solid with one hole. It treats the hole as a charge in a layered dielectric (after Komsa and Pasquarello, Phys. Rev. Lett. 110, 095505, 2013), whose permittivity is the slab's own answer to a field in r²SCAN. With a hole the bands' fillings are held, with few or no empty bands, so VASP's warnings of too few bands and of their order are expected. The energy is minimised until a step gains under 3 meV, or for at most 16 steps (twice, if those still gain over 30), in PBEsol from the ground state's orbitals, and then in each other functional from the last one's. That aims at the state which grows out of the ground state, though where the hole pulls an empty level down, electrons can drift into it. HSE06 took one point of that mesh, plus r²SCAN's change from there to the whole mesh. Charges are Bader's, from critic2, and count the hole's own. They're only a rough guide to a shift, since a hole makes its atom's basin swell, and the border between two atoms of one element moves easily. So a species' gain of Bader electrons overstates what the hole draws from the slab, most of all where its atom is bonded to the surface. A bond here is a distance within about 0.4 Å of the sum of two covalent radii.", "scale": "The calculation gives only differences, so each functional is made to match one measured line of each element, which no shift depends on: N 1s at 405.52 eV in NH3 gas (as given by Jana and Herbert, 2023); C 1s at 290.84 eV in CH4 gas (as given by Wang and Chong, 2025); In 3d5/2 at 443.9 eV from the Fermi level in indium (as given by the X-Ray Data Booklet), with HSE06 made to match r²SCAN on InMe3 gas instead; P 2p3/2 at 137.04 eV in PH3 gas (our estimate from the 136.87 eV of Perry et al., 1974, on a later calibration). ", "known_errors": "Our lab check was on bare and ended faces of Si, Ge, diamond and SiC, small organic molecules on Si and Ge, and bare III–V faces. r²SCAN missed 31 measured shifts between two lines of one element in one sample by 0.12 eV on average, or 25% of their mean size (HSE06 by 0.12 eV and PBEsol by 0.14 eV), and by 0.6 at most, and had the right sign in 24 of the 25 of 0.2 eV or more. It missed 6 distances between lines of unlike elements by 0.17 eV on average, or 0.06% (HSE06 by 0.16 eV and PBEsol by 0.24 eV), and by 0.3 at most. In a change of those from one species or surface to another it missed by 0.23 eV, or 25% of the changes' mean size. That met our own marks. It had no case like this one, with such a species on this sort of substrate, so these values' errors may be larger. The scale of In is set in a metallic crystal, and carries over to other materials less well. On such scales r²SCAN's binding energies of gases were off from measurements by -0.1 to +0.1 eV for Sn, -1.2 to -0.3 eV for Ti, -1.1 to -0.3 eV for Cr, +0.3 to +0.4 eV for Fe and +0.2 to +0.9 eV for Co (at most 0.3%), and no other element was tested. A distance between such a line and another element's has that error too, and shifts between like compounds should be surer. On the molecules by which we chose the PAW files, r²SCAN's shifts differed on average from those of all-electron PySCF, whose whole core relaxes, by 0.04 eV for N (1%; 8 molecules; 0.02 eV in the final-state part alone), 0.05 eV for C (1%; 10 molecules; 0.03 eV in the final-state part alone), 0.04 eV for In (2%; 3 molecules; 0.08 eV in the final-state part alone) and 0.25 eV for P (7%; 6 molecules; 0.10 eV in the final-state part alone). In tests on a few insulators and semiconductors, a line moved by 0.03 eV on average and 0.16 at most with the holes twice as far apart, at the same coverage (21 holes, in PBEsol); by 0.03 eV on average and 0.10 at most with a thicker slab (9 holes, in PBEsol); by 0.01 eV on average and 0.08 at most with a finer k-mesh (15 holes, in PBEsol); by 0.03 eV on average and 0.13 at most with a cutoff of 600 eV and exact projectors (9 holes, in r²SCAN). Between our thin slabs of one compound, the distance of the substrate's own lines from each other varies by up to about 0.4 eV (0.7 in SrTiO₃). No shift of a surface species from a free molecule was checked against measurements, and such a one also has the error of the face's vacuum level. The lines are for this coverage, and include the field of the species in the other cells. In three PBEsol tests outside metals, a quarter of the coverage moved a line by 0.14 to 0.37 eV, or 14 to 27% of the species' change to the vacuum level. A line also depends on its structure: bonds 0.02 Å shorter moved one molecule's Hf 4f by 0.22 eV.", "substrate": {"about": "Its own lines are of a hole on one atom near the clean slab's middle, which is only 4 Å under its outermost atoms, moved by their initial-state shifts to the mean of that element's atoms there.", "binding_energy_eV": {"In 3d5/2": {"r²SCAN": 449.21, "HSE06": 449.18, "PBEsol": 449.12}, "P 2p3/2": {"r²SCAN": 133.32, "HSE06": 133.34, "PBEsol": 133.51}}, "electronic_permittivity_in_the_slab's_middle_in_r²SCAN": 10.5, "change_of_the_vacuum_level_from_the_clean_face's_in_r²SCAN_eV": -0.92}, "lines": [{"line": "N 1s", "atom": "N1", "which_is": "N in pyridine, bonded to 2 C, and to In of the surface", "atoms_like_it_with_itself": 1, "bond_lengths_ang": {"C": [1.34, 1.34], "surface In": [2.31]}, "height_over_the_clean_face's_outermost_heavy_atom_ang": 1.5, "doubt": "Its energy was slow to settle, probably as electrons drifted into a level that the hole pulls down. So every functional's value may include some or all of that transfer, and a measured line may be split, or lie higher. ", "binding_energy_eV": {"r²SCAN": 404.68, "HSE06": 404.79, "PBEsol": 404.68}, "shifts": [{"from": "free pyridine's N bonded to 2 C", "eV": {"r²SCAN": 0.1, "HSE06": 0.17, "PBEsol": -0.01}, "initial-state_part_in_r²SCAN_eV": 2.33, "final-state_part_in_r²SCAN_eV": -2.23}], "in_r²SCAN": {"bader_charge_without_and_with_the_hole_e": [-1.37, -1.24], "species'_gain_of_bader_electrons_with_the_hole": 0.42, "correction_for_the_hole's_images_already_included_eV": 2.32}}, {"line": "C 1s", "atom": "C2", "which_is": "C in pyridine, bonded to H, N and C", "atoms_like_it_with_itself": 2, "bond_lengths_ang": {"H": [1.08], "N": [1.34], "C": [1.38]}, "height_over_the_clean_face's_outermost_heavy_atom_ang": 2.0, "doubt": "Its energy was slow to settle, probably as electrons drifted into a level that the hole pulls down. So every functional's value may include some or all of that transfer, and a measured line may be split, or lie higher. ", "binding_energy_eV": {"r²SCAN": 291.07, "HSE06": 291.19, "PBEsol": 291.05}, "shifts": [{"from": "free pyridine's C bonded to H, N and C", "eV": {"r²SCAN": -0.27, "HSE06": -0.2, "PBEsol": -0.35}, "initial-state_part_in_r²SCAN_eV": 1.6, "final-state_part_in_r²SCAN_eV": -1.87}], "in_r²SCAN": {"bader_charge_without_and_with_the_hole_e": [0.6, -0.71], "species'_gain_of_bader_electrons_with_the_hole": 0.33, "correction_for_the_hole's_images_already_included_eV": 2.4}}, {"line": "C 1s", "atom": "C3", "which_is": "C in pyridine, bonded to H and 2 C", "atoms_like_it_with_itself": 3, "bond_lengths_ang": {"H": [1.08], "C": [1.38, 1.39]}, "height_over_the_clean_face's_outermost_heavy_atom_ang": 3.1, "doubt": "Its energy was slow to settle, probably as electrons drifted into a level that the hole pulls down. So every functional's value may include some or all of that transfer, and a measured line may be split, or lie higher. ", "binding_energy_eV": {"r²SCAN": 290.38, "HSE06": 290.46, "PBEsol": 290.39}, "shifts": [{"from": "free pyridine's C bonded to H and 2 C (the one at 290.70 eV in r²SCAN, 1.39 and 1.39 Å from its heavy neighbours)", "eV": {"r²SCAN": -0.32, "HSE06": -0.28, "PBEsol": -0.42}, "initial-state_part_in_r²SCAN_eV": 1.33, "final-state_part_in_r²SCAN_eV": -1.65}], "in_r²SCAN": {"bader_charge_without_and_with_the_hole_e": [0.14, -1.25], "species'_gain_of_bader_electrons_with_the_hole": 0.3, "range_of_the_like_atoms'_initial-state_shifts_from_this_one_eV": [0.0, 0.28], "correction_for_the_hole's_images_already_included_eV": 2.49}}, {"line": "In 3d5/2", "atom": "In4", "which_is": "surface In bonded to 3 P, and to N of the species", "atoms_like_it_with_itself": 1, "bond_lengths_ang": {"P": [2.54, 2.54, 2.55], "species N": [2.31]}, "height_over_the_clean_face's_outermost_heavy_atom_ang": -0.4, "binding_energy_eV": {"r²SCAN": 449.23, "HSE06": 449.21, "PBEsol": 449.14}, "shifts": [{"from": "the substrate's own line", "eV": {"r²SCAN": 0.01, "HSE06": 0.03, "PBEsol": 0.02}, "initial-state_part_in_r²SCAN_eV": -0.21, "final-state_part_in_r²SCAN_eV": 0.22}], "in_r²SCAN": {"bader_charge_without_and_with_the_hole_e": [1.0, 1.17], "correction_for_the_hole's_images_already_included_eV": 2.06}}], "agreement_of_the_functionals": {"shifts_whose_sign_they_agree_on": 2, "shifts_whose_sign_they_disagree_on": 0, "other_shifts_within_0.1_eV_of_zero_in_one_or_more": 2, "their_mean_span": "0.12 eV, or 68% of the shifts' mean size"}, "clean_face's_top_atoms'_binding_energies_in_r²SCAN_eV": ["In bonded to 3 P, 0.7 Å deep: 449.51"], "structure": {"about": "In Å, with z along the outward normal. The atoms with lines are numbered, and the rest of the species and the slab's nearest atoms follow.", "cell_ang": [[12.486, 0.0, 0.0], [0.0, 11.772, 0.0], [0.0, 0.0, 24.0]], "atoms": ["N1 0.00 0.00 0.00", "C2 -1.16 -0.39 0.54", "C3 1.18 -1.22 1.67", "In4 0.01 1.33 -1.89", "C -0.02 -1.62 2.24", "C 1.15 -0.41 0.55", "C -1.21 -1.20 1.66", "H -0.03 -2.26 3.12", "H 2.13 -1.54 2.08", "H 2.06 -0.07 0.07", "H -2.06 -0.04 0.05", "H -2.17 -1.51 2.05", "P 2.11 2.70 -1.45", "P -2.08 2.70 -1.46", "P 0.02 -0.42 -3.74", "In -4.15 1.48 -2.13", "In 4.18 1.47 -2.13", "P 2.10 -3.22 -1.47", "P -2.07 -3.22 -1.47"]}, "run_times": ["the ground state of a slab in VASP, in PBEsol and then r²SCAN, with its answer to a field (71 atoms): 1,240 s on 16 vCPUs (Intel Xeon).", "the ground state of a slab in VASP, in PBEsol and then r²SCAN and then HSE06 (71 atoms): 1,740 s on 16 vCPUs (Intel Xeon).", "a core hole of a slab in VASP, in PBEsol and then r²SCAN, 4 runs (71 atoms): 509 to 1,329 s each on 16 vCPUs (AMD EPYC, Intel Xeon).", "a core hole of a slab in VASP, in PBEsol and then r²SCAN and then HSE06, 4 runs (71 atoms): 1,225 to 1,368 s each on 16 vCPUs (AMD EPYC, Intel Xeon)."]}